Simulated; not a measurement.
{"formula": "SrPd4GaSn2", "space_group": "R-3m", "property": "relaxed structure and formation energy", "method": {"name": "r²SCAN", "program": "dft", "known_error": "On alloys and other crystals with few anions or none in our tests, it missed measured formation enthalpies by 0.05 eV per atom and volumes by 1.5% on average. Its competing phases and elements may have used any of our builds. Put on one zero, their energies agreed within 0.13 meV per atom in nine of ten, but about one magnetic run in fifty ended in another state."}, "notes": ["A learned potential took the relaxation's first steps, and DFT finished it. No distortion of lower symmetry was looked for, except any that an order of spins or orbitals brings, so the crystal may be unstable against one.", "The values with spin–orbit coupling rest on a further run, with no atom moved. All the others leave it out.", "The hull is built from a list of measured and predicted phases of these elements, in the same method. Most of those were relaxed by a learned potential and then loosely by DFT, which in a few left the potential's cell as it was.", "In our tests the cohesive energies of 22 transition metals missed by 0.4 eV per atom on average, and a compound carries its elements' errors in proportion.", "The states at the Fermi level are averaged over about 0.1 eV.", "A label such as Pd1 counts that element's sites, in the structure's order.", "Our list of phases has no other structure of this formula, so none was compared.", "r²SCAN puts grey tin, the reference for Sn, about 0.1 eV per atom too far below white tin, the metal (against the real difference in Mehl et al., arXiv:2010.07168). So a metal's formation energy can be about 0.1 eV too high for each Sn atom, as our fit to measured intermetallics also finds, with a wide scatter. That changes its energy above the hull only where elemental Sn is a competing phase."], "values": {"formation_energy_eV_per_atom": -0.622, "energy_above_hull_meV_per_atom": 86, "cohesive_energy_eV_per_atom": 4.07, "band_gap_eV": 0.0, "states_at_fermi_level_per_eV_per_atom": 0.42, "unenhanced_sommerfeld_coefficient_mJ_per_K2_per_mol_of_atoms": 0.98, "density_g_per_cm3": 8.41, "volume_Å3_per_atom": 20.25, "magnetic_order": "none", "formation_energy_with_spin_orbit_eV_per_atom": -0.617, "band_gap_with_spin_orbit_eV": 0.0, "states_at_fermi_level_with_spin_orbit_per_eV_per_atom": 0.42, "dimensions_of_bonding": 3, "is_polar": false, "nearest_neighbours_Å": {"Pd–Ga": 2.46, "Pd–Sn": 2.61, "Sr–Pd": 3.39}, "neighbours": {"Sr": "6 Pd at 3.39 Å and 6 Sn at 3.59 Å", "Pd1": "3 Ga at 2.69 Å, 4 Sn (1 at 2.85 and 3 at 2.98 Å) and 6 Pd (3 at 2.95 and 3 at 3.13 Å)", "Pd2": "1 Ga at 2.46 Å, 3 Sn at 2.61 Å, 3 Pd at 3.13 Å and 3 Sr at 3.39 Å", "Ga": "8 Pd (2 at 2.46 and 6 at 2.69 Å) [cube]", "Sn": "7 Pd (3 at 2.61, 1 at 2.85 and 3 at 2.98 Å), 3 Ga at 3.37 Å and 3 Sr at 3.59 Å"}, "lowest_mixture_of_other_formulas": [{"formula": "SrPd2Sn2", "space_group": "P2_1/m", "share_of_atoms": 0.625, "formation_energy_eV_per_atom": -0.747, "structure_is_from": "OQMD"}, {"formula": "Pd2Ga", "space_group": "Pnma", "share_of_atoms": 0.375, "formation_energy_eV_per_atom": -0.645, "structure_is_from": "the Materials Project"}], "energy_above_that_mixture_meV_per_atom": 86}, "structure": {"cell": {"a": 4.495, "c": 27.783}, "sites": [["Sr", "3a", 0, 0, 0], ["Pd", "6c", 0, 0, 0.1416], ["Pd", "6c", 0, 0, 0.4116], ["Ga", "3b", 0, 0, 0.5], ["Sn", "6c", 0, 0, 0.2442]], "relaxed_in": "r²SCAN", "before_relaxation": {"source": "a calculated one from the Alexandria database", "space_group": "R-3m", "cell": {"a": 4.564, "c": 27.232}, "sites": [["Sr", "3a", 0, 0, 0], ["Pd", "6c", 0, 0, 0.1396], ["Pd", "6c", 0, 0, 0.4086], ["Ga", "3b", 0, 0, 0.5], ["Sn", "6c", 0, 0, 0.2442]]}}, "notes_on_the_results": {"notes": ["The formation energy is relative to fcc Sr (ferromagnetic in r²SCAN, unlike the real metal; the moments lower that metal by about 8 meV per Sr atom), fcc Pd (ferromagnetic in r²SCAN, unlike the real metal; the moments lower that metal by about 10 meV per Pd atom), α-Ga and grey Sn.", "No lower state came from starting with parallel spins."]}, "run_times": {"relaxation_and_ground_state": ["The learned potential PET-MAD, first guess at the structure, which DFT may not use (8 atoms): 11 s on 4 vCPUs (AMD EPYC).", "r²SCAN single point, 5 runs (8 atoms): from 6 s (50 k-points, spin-polarised) to 18 s (722 k-points) on 4 vCPUs (AMD EPYC), summing to 53 s.", "r²SCAN relaxation (8 atoms, 256 k-points, 5 steps): 18 s on 4 vCPUs (AMD EPYC).", "r²SCAN relaxation (8 atoms, 722 k-points, 5 steps): 14 s on 16 vCPUs (Intel Xeon).", "r²SCAN single point with band energies (8 atoms, 338 k-points, bands at 156 k-points): 10 s on 16 vCPUs (AMD EPYC).", "r²SCAN single point with density of states (8 atoms, 196 k-points, 1,568-point k-mesh for the density of states): 10 s on 16 vCPUs (AMD EPYC).", "r²SCAN+SOC single point with density of states (8 atoms, 196 k-points, 1,568-point k-mesh for the density of states): 29 s on 16 vCPUs (AMD EPYC).", "Together these used 22 vCPU-minutes."]}}